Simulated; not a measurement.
{"formula": "LiMnBr4", "space_group": "P-1", "property": "band gap", "method": {"name": "HSE06, without phonons or spin–orbit coupling", "program": "dft", "known_error": "We have no test on such magnets, and in our tests on 44 magnetic insulators of 3d metals HSE06 missed the measured gap by 0.7 eV on average."}, "notes": ["Whether the gap is direct is judged in the zone of the magnetic cell, which is twice as large as the crystal's primitive cell and folds its bands.", "The remaining notes are on the crystal's structure and ground state.", "r²SCAN+U+rVV10 can choose the wrong magnetic order, or give one to a crystal that really has none."], "structure": {"cell": {"a": 3.835, "b": 6.486, "c": 6.409, "alpha": 101.43, "beta": 101.85, "gamma": 92.01}, "sites": [["Li", "1a", 0, 0, 0], ["Mn", "1e", 0.5, 0.5, 0], ["Br", "2i", 0.1416, 0.383, 0.2438], ["Br", "2i", 0.4052, 0.1441, 0.7637]], "relaxed_in": "r²SCAN+U+rVV10 (U = 1.7 eV on Mn)", "starting_structure": "a guess, made by putting other elements into another crystal's structure, and relaxing or resizing it with learned potentials"}, "values": {"band_gap_eV": 1.5, "gap_type": "indirect", "least_direct_gap_eV": 1.63, "sizes_of_the_largest_moments_within_atomic_spheres_μB": {"Mn": 3.97}}, "ground_state": {"method": "r²SCAN+U+rVV10", "program": "dft", "energy_above_hull_meV_per_atom": 38, "band_gap_eV": 0.73, "magnetic_order": "antiferromagnetic"}, "run_times": {"this_property": ["HSE06 single point with band energies (12 atoms, 3×3×3 k-mesh, bands at 13 k-points, spin-polarised): 44 s on 16 vCPUs (Intel Xeon)."]}}